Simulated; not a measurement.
{"formula": "CaMg2AgIn4", "space_group": "R-3m", "property": "plasma frequency and Fermi velocity", "method": {"name": "r²SCAN", "program": "The DFT code and BoltzTraP2 26.3.1", "known_error": "In our tests on 28 metals, its plasma frequencies missed the measured ones by 13% in the median and were mostly too high, most of all in the magnets Fe and FeSn, at 1.7 and 2.6 times the measured."}, "notes": ["BoltzTraP2 interpolated the bands from 826 irreducible k-points. The sums over the Fermi surface are at 300 K, without spin–orbit coupling. The plasma frequency is Drude's, unscreened. All electrons are taken to have one mean free path λ, which isn't calculated. Correlations that make electrons heavier are left out."], "values": {"plasma_frequency_eV": 5.73, "rms_fermi_velocity_1e5_m_per_s": 8.68, "resistivity_times_mean_free_path_1e-16_ohm_m2": 14.0, "lowest_plasma_frequency_eV": 5.14, "highest_plasma_frequency_eV": 6.01, "resistivity_times_mean_free_path_along_best_axis_1e-16_ohm_m2": 13.0, "resistivity_times_mean_free_path_along_worst_axis_1e-16_ohm_m2": 16.3}, "structure": {"cell": {"a": 4.992, "c": 26.518}, "sites": [["Ca", "3a", 0, 0, 0], ["Mg", "6c", 0, 0, 0.2516], ["Ag", "3b", 0, 0, 0.5], ["In", "6c", 0, 0, 0.1285], ["In", "6c", 0, 0, 0.3883]], "relaxed_in": "r²SCAN", "starting_structure": "a calculated one from the Alexandria database"}, "ground_state": {"method": "r²SCAN", "program": "dft", "energy_above_hull_meV_per_atom": 127, "magnetic_order": "none"}, "notes_on_the_results": {"notes": ["The plasma frequency is 6.01 eV in the ab plane and 5.14 along c, with a root mean square of 5.73. On their own k-mesh, these sums have 0.40 states per eV and atom at the Fermi level.", "The resistivity times λ is 13.0 × 10⁻¹⁶ Ω m² in the ab plane and 16.3 along c, with a harmonic mean of 14.0."]}, "run_times": {"this_property": ["r²SCAN single point with band energies (8 atoms, 256 k-points, bands at 50 k-points): 20 s on 4 vCPUs (Intel Xeon).", "r²SCAN single point with band energies, 6 runs (8 atoms, 256 k-points): from 5 s (bands at 132 k-points) to 25 s (bands at 826 k-points) on 16 vCPUs, summing to 89 s.", "BoltzTraP2, band interpolation and Boltzmann transport, 4 runs (8 atoms, 7 bands): from 10 s (50 irreducible k-points) to 13 s (826 irreducible k-points) on 4 vCPUs (AMD EPYC), summing to 47 s.", "Together these used 28 vCPU-minutes."]}}